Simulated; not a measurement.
{"formula": "Tl2NpF6", "space_group": "P4_2/mnm", "property": "orbital make-up of the electronic states", "method": {"name": "r²SCAN+U (U = 1 eV on Np), with Löwdin's projections of the states", "program": "dft", "known_error": "We haven't tested it with a U on an f shell, and without a U another choice of orbitals often changes a share by 10 to 60% of itself, and typically moves a centre by 0.1 eV, or by 0.3 for an early metal's d and 0.7 for a metal's p."}, "notes": ["The DFT code projects the states on free atoms' orbitals, made orthogonal by Löwdin's method, and our own script averages over energy, so counts and shares are approximate.", "A shell's centre is the mean energy of the middle 80% of its filled states, over all its element's atoms, and its marks are the means around their 10% and 90% points. Its count includes its share of the bonds, so a formally empty shell has one too.", "What a shell has below the lowest energy that is counted, as in the 2s bands of N, O and F, is left out, so its count can be short.", "Energies are from the valence-band top, and states are counted down to −12 eV, or −17 for Tl 6s. A shell may have gaps between its marks, so its centre is a mean and needn't be a level. Weight in a distant band can pull a mark far out, and the centre too.", "The U lowers the filled states of the shell that it acts on and raises the empty ones, so these figures depend on its size.", "In reality the 5f states of Np are much changed by spin–orbit coupling and by correlation, which are left out, so their figures are only a rough guide.", "The shares of the highest filled and the lowest empty state are means over any states that are degenerate with them. Those within 0.3 eV can differ, since a flatter band nearby can outweigh that state.", "The rest of the states lies in shells that aren't named, such as most elements' outer s, or in no orbital, as between the atoms. Most metals' empty p shells aren't projected on, so their neighbours' counts and shares take in part of that weight.", "The d shell of Np is wide enough to take in part of the neighbours' states, so its weight in the filled states can be too high.", "These states are calculated without spin–orbit coupling, which would split Tl 6p.", "The remaining notes are on the crystal's structure and ground state.", "The ground state's moments on neptunium are the spins alone, without the orbital moments that spin–orbit coupling brings. The real moments on neptunium, and their order, may be quite different, or they may vanish.", "With spin–orbit coupling a gap in r²SCAN+U is usually too narrow, so it needn't be nearer the real one than the gap without.", "r²SCAN+U can choose the wrong magnetic order, or give one to a crystal that really has none."], "caution": "The crystal's structure or ground state is in some doubt; see the notes after the results.", "structure": {"cell": {"a": 5.804, "c": 12.319}, "sites": [["Tl", "4e", 0, 0, 0.3363], ["Np", "2a", 0, 0, 0], ["F", "4f", 0.2668, 0.2668, 0], ["F", "8j", 0.3212, 0.3212, 0.3702]], "relaxed_in": "r²SCAN+U (U = 1 eV on Np)", "starting_structure": "a calculated one from the Alexandria database"}, "values": {"filled_shells": {"Tl 6s": {"electrons_per_atom": 1.9, "centre_eV": -2.88, "lower_mark_eV": -5.4, "upper_mark_eV": -1.4}, "Tl 6p": {"electrons_per_atom": 0.4, "centre_eV": -4.1, "lower_mark_eV": -5.2, "upper_mark_eV": -2.4}, "Np 6d": {"electrons_per_atom": 1.2, "centre_eV": -4.52, "lower_mark_eV": -5.3, "upper_mark_eV": -3.6}, "Np 5f": {"electrons_per_atom": 3.6, "centre_eV": -0.94, "lower_mark_eV": -3.9, "upper_mark_eV": -0.2}, "F 2p": {"electrons_per_atom": 5.5, "centre_eV": -3.82, "lower_mark_eV": -5.0, "upper_mark_eV": -2.9}}, "shares_within_0.3_eV_of_the_valence_band_top_percent": {"Np 5f": 86, "F 2p": 12, "Tl 6s": 1, "the rest": 1}, "shares_within_0.3_eV_of_the_conduction_band_bottom_percent": {"Np 5f": 92, "F 2p": 6, "Tl 6p": 1, "the rest": 1}, "shares_of_the_highest_filled_state_percent": {"Np 5f": 69, "F 2p": 21, "Tl 6s": 9, "the rest": 1}, "shares_of_the_lowest_empty_state_percent": {"Np 5f": 95, "F 2p": 3, "Tl 6p": 1, "the rest": 1}, "other_spins_edge_below_the_valence_band_top_eV": 1.15, "other_spins_edge_above_the_conduction_band_bottom_eV": 0.25, "top_and_bottom_have_opposite_spins": false}, "ground_state": {"method": "r²SCAN+U", "program": "dft", "energy_above_hull_meV_per_atom": 51, "magnetic_order": "ferromagnetic", "kind_of_order_is_decided_in_this_method": false}, "notes_on_the_results": {"notes": ["The remaining notes are on the crystal's structure and ground state.", "Another structure of this formula, one from the Materials Project in space group Cmcm, lies 51 meV per atom below the crystal.", "The magnetic order is undecided, since the lowest states are too close to rank with confidence.", "The gap depends on the order: in r²SCAN+U and on the same k-points, another state, with opposed spins and no net moment, has a gap that is 0.11 eV wider.", "The electrons with a U may settle in several states, and this is the lowest that a search found in this cell."]}, "run_times": {"this_property": ["r²SCAN+U single point with density of states (18 atoms, 75 k-points, 500-point k-mesh for the density of states, spin-polarised): 75 s on 16 vCPUs (Intel Xeon)."]}}